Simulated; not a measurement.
{"formula": "La2Fe12Si7", "space_group": "P-6", "property": "magnetic ground state among collinear orders", "method": {"name": "r²SCAN", "program": "dft", "known_error": "On metals of V to Ni other than oxides and halides in our tests, it told rightly whether a magnet has a net moment or is an antiferromagnet in 82 of 96, made strong magnets' net moments 14% too large on average, and gave moments to 13 of 22 that have no magnetic order. Its competing phases and elements may have used any of our builds. Put on one zero, their energies agreed within 0.13 meV per atom in nine of ten, but about one magnetic run in fifty ended in another state."}, "notes": ["The moments are spins alone, and a site's is that within a sphere whose radius is about 0.4 of its atom's shortest bond.", "A label such as La1 counts that element's sites, in the structure's order.", "Moments that are too large can reverse the polarisation's sign, as they do in iron.", "r²SCAN puts the magnetic metals Cr, Fe and Co too low in energy beside many of their compounds, so one that has been made can seem unstable, most of all where that element is among its competing phases.", "In our tests r²SCAN made most magnetic metals' net moments too large, a few by over half. A weak moment can be several times too large, and even a large one may not be real."], "caution": "Some of these results are doubtful; see the notes after them.", "structure": {"cell": {"a": 9.277, "c": 3.958}, "sites": [["La", "1a", 0, 0, 0], ["La", "1d", "1/3", "2/3", 0.5], ["Fe", "3j", 0.1362, 0.361, 0], ["Fe", "3j", 0.3798, 0.1863, 0], ["Fe", "3k", 0.0161, 0.726, 0.5], ["Fe", "3k", 0.5537, 0.1503, 0.5], ["Si", "1e", "2/3", "1/3", 0], ["Si", "3j", 0.0368, 0.568, 0], ["Si", "3k", 0.2543, 0.0146, 0.5]], "relaxed_in": "r²SCAN", "starting_structure": "a guess, made by putting other elements into a known structure and scaling its cell"}, "values": {"magnetic_order": "ferromagnetic", "kind_of_order_is_decided_in_this_method": true, "net_moment_μB_per_formula_unit": 26.91, "magnetisation_T": 1.06, "site_moments_μB": {"La1": -0.14, "La2": -0.11, "Fe1": 2.35, "Fe2": 2.25, "Fe3": 2.53, "Fe4": 2.52, "Si1": -0.13, "Si2": -0.09, "Si3": -0.1}, "spin_polarisation_at_fermi_level_percent": -17, "list_of_orders": [{"order": "parallel spins", "energy_meV_per_magnetic_atom": 0}, {"order": "spins opposed in 2/3 of the Fe4–Fe4 pairs at 2.57 Å, 2/3 of the Fe3–Fe4 pairs at 2.59 Å and none of the Fe2–Fe3 pairs at 2.60 Å", "energy_meV_per_magnetic_atom": 38}, {"order": "spins opposed in 2/3 of the Fe4–Fe4 pairs at 2.57 Å, 1/3 of the Fe3–Fe4 pairs at 2.59 Å and none of the Fe2–Fe3 pairs at 2.60 Å", "energy_meV_per_magnetic_atom": 52}]}, "ground_state": {"method": "r²SCAN", "program": "dft", "energy_above_hull_meV_per_atom": 130}, "notes_on_the_results": {"notes": ["By their coarse meshes of k-points, the list's energies can be several meV off.", "The polarisation is averaged over about 0.1 eV, and is negative since it favours the minority spin.", "This is the lowest state found from 22 collinear starts. The list's distances and energies, per Fe, are from rougher runs with fewer k-points, on the structure relaxed from parallel spins. With the two compared states relaxed and with the full k-points, the best other state lies 11.2 meV per Fe higher. The list leaves out further states, from +65 up.", "The best other state, which lay at +38 meV per Fe in the rougher runs, has relaxed into a structure that differs from the ground state's by a strain of up to 3.0% and shifts of up to 0.20 Å. A start with parallel spins that is relaxed from there reaches no clearly lower form."]}}